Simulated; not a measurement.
{"formula": "SrSnTa2O7", "space_group": "I-4m2", "property": "Pockels effect", "method": {"name": "r²SCAN perturbation theory for χ⁽²⁾, the Raman tensors, the Born charges and the vibrations at Γ, in a clamped cell at 0 K and at low optical frequency", "program": "The DFT code, with our own scripts for combining those by Veithen, Gonze and Ghosez's formula", "known_error": "In our tests of χ⁽²⁾, from which the electrons' part follows, on CdTe, ZnGeP₂, GaAs and ZnO, whose gaps in r²SCAN are under 1.5 eV, the largest entries were 1.2, 1.2, 1.35 and 3.2 times those measured with infrared light (ZnO's by Zu et al., arXiv:2304.14532), and a smaller entry was far rougher."}, "notes": ["The electrons' response keeps r²SCAN's own gap, which is about 0.8 eV on its k-mesh, though a mesh can miss the band edges. The electrons' part of r doesn't rest on the vibrations, and is given for its own best directions.", "The values leave out spin–orbit coupling."], "structure": {"cell": {"a": 3.952, "c": 20.946}, "sites": [["Sr", "2a", 0, 0, 0], ["Sn", "2c", 0, 0.5, 0.25], ["Ta", "4e", 0, 0, 0.4007], ["O", "2b", 0, 0, 0.5], ["O", "4e", 0, 0, 0.3099], ["O", "4f", 0, 0.5, 0.0915], ["O", "4f", 0, 0.5, 0.5879]], "relaxed_in": "r²SCAN", "starting_structure": "a calculated one from the Alexandria database"}, "values": {"largest_r_pm_per_V": null, "largest_n3r_pm_per_V": null, "largest_n3r_over_the_permittivity_along_the_field_pm_per_V": null, "largest_electrons_part_pm_per_V": 0.5, "refractive_indices_for_light_polarised": {"across c": 2.23, "along c": 2.276}}, "ground_state": {"method": "r²SCAN", "program": "dft", "energy_above_hull_meV_per_atom": 126, "magnetic_order": "none"}, "notes_on_the_results": {"notes": ["No r is given. A vibration at Γ is imaginary, at 63i cm⁻¹, so in r²SCAN the crystal would distort, unless zero-point motion or heat holds it. The ions' response is given only at a minimum. That vibration's kinetic energy is 86% O. Moving the atoms along the vibration at 63i cm⁻¹ would lower the space group to Cm or C2, or further, depending on how its components are combined.", "The remaining notes are on the crystal's structure and ground state.", "At its size, the gap in r²SCAN is typically 20 to 40% too narrow, by our tests, and can be under half the real one."]}, "run_times": {"this_property": ["r²SCAN DFPT Raman tensors and χ⁽²⁾ with their ground state (11 atoms, 64 k-points, 432-point k-mesh for the density and further k-points of its own for the field's response): 2.4 min on 16 vCPUs (Intel Xeon).", "r²SCAN DFPT Γ-point phonons, permittivity and Born charges with their ground state (11 atoms, 100 k-points, further k-points of its own for the field's response): 43 s on 16 vCPUs (Intel Xeon).", "Together these used 49 vCPU-minutes."]}}